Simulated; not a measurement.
{"formula": "LiH", "space_group": "Fm-3m", "property": "the elastic constants, and the bulk, shear and Young's moduli", "method": {"name": "small strains, starting from the crystal as relaxed in MS2", "program": "VASP 6.6.1", "run_in": "MS2", "as_run": ["VASP left the PAW compensation charge out of the functional (LNOAUGXC), except in each run's rough start in PBEsol.", "VASP strained the relaxed crystal, in MS2."], "in_general": "The cell is strained slightly along each independent direction, its atoms are relaxed, and the elastic constants are read from the stresses, in the ground state's own method and magnetic order. The moduli are Hill's means for a dense polycrystal at 0 K. They say how a perfect crystal gives at first, and nothing of when it yields or breaks. Our DFT code, VASP or ABINIT gives the forces and stresses, and our own scripts fit the constants to them. Outside our DFT code they also relax the atoms, and they correct VASP's stress for its cutoff."}, "notes": ["VASP strained the relaxed crystal, in MS2."], "structure": {"cell": {"a": 3.965}, "sites": [["Li", "4a", 0, 0, 0], ["H", "4b", 0.5, 0.5, 0.5]], "relaxed_in": "MS2", "starting_structure": "a measured one, of the deuterated compound, from the Crystallography Open Database"}, "values": {"bulk_modulus_in_GPa": 39, "shear_modulus_in_GPa": 47, "Young's_modulus_in_GPa": 100}, "notes_on_the_results": {"notes": ["Elastic constants in GPa (atoms relaxed under strains of about 1%): C₁₁ = 90.3, C₁₂ = 12.7, C₄₄ = 52.5.", "A polycrystal, by Hill's mean: bulk modulus 38.5 GPa, shear modulus 46.5 GPa, Young's modulus 99.6 GPa, Poisson's ratio 0.07.", "VASP left the PAW compensation charge out of the functional (LNOAUGXC), except in each run's rough start in PBEsol. The crystal was first relaxed again with that setting, which made its volume 0.5% larger. This calculation doesn't test the error that LNOAUGXC itself brings.", "Each strained cell's stress is from a further run on its relaxed atoms, which was restarted until that stress changed by under 0.004 GPa."]}, "run_times": {"this_calculation": ["VASP, MS2 single point for the elastic constants, 4 runs (2 atoms): from 18 s (7×7×7 k-mesh, light settings) to 1.7 min (10×10×10 k-mesh, restarted until its stress was steady) on 4 vCPUs, summing to 3.9 min.", "The learned potential PET-OMat, finite-difference Hessian to precondition DFT's relaxation for the elastic constants, 3 runs (2 atoms): 2 to 12 s each on 4 vCPUs, summing to 16 s.", "VASP, MS2 relaxation for the elastic constants (2 atoms, 7×7×7 k-mesh, 3 steps): 81 s on 4 vCPUs (Intel Xeon).", "VASP, MS2 relaxation in a fixed cell for the elastic constants, 2 runs (2 atoms, 10×10×10 k-mesh, 1 step): 46 to 60 s each on 4 vCPUs (AMD EPYC).", "Together these used 29 vCPU-minutes."]}}